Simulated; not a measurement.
{"formula": "Mg2V2O7", "space_group": "P-1", "property": "phonon spectrum", "method": {"name": "harmonic phonons by finite displacements in r²SCAN", "program": "The DFT code for the forces and phonopy 4.13 for the interpolation, with our own scripts for the force constants and sums", "known_error": "In our tests of r²SCAN on insulators without moments, the highest optical frequency at Γ, without any longitudinal shift, was typically 1.3% from the measured one (91 crystals) and the entropy at 298 K 1.2% (62), with nine in ten within about 6 and 4%, but one soft polar mode was 30% too low."}, "notes": ["The force constants are from frozen waves at 12 distinct wavevectors, on a superlattice that is at least 10 Å across.", "The LO–TO splitting is from Born charges and ε∞ found by perturbation theory with r²SCAN.", "The optical frequencies at Γ are without the shift of the longitudinal modes.", "The sums over the modes are given whether or not the crystal survives to each temperature, and leave out anharmonicity and thermal expansion.", "An instability between the calculated wavevectors could be missed, as could a weak one to a uniform strain.", "The Debye temperature is that of a Debye spectrum with the same mean frequency, and can lie far from the usual one, which rests on the sound waves.", "The dispersion's lines are in the reciprocal axes of the conventional cell, and run from Γ up to the wave that doubles the primitive cell. A point with * is interpolated, which is least sure for the lowest branches, and can make a real mode imaginary. At ζ = 0 the longitudinal modes have their shift for that direction.", "Wavevectors q are in the reciprocal axes of the conventional cell.", "The remaining notes are on the crystal's structure and ground state.", "A real form can lie above another if it is made at high pressure or temperature. DFT can also misrank two forms, as r²SCAN puts rutile above anatase, and hcp Co above bcc.", "In our tests on thirteen oxides of pentavalent V, the gap in r²SCAN was from 13% narrower than the measured one to 30% wider, and more often wider."], "values": {"has_imaginary_modes": false, "highest_frequency_cm-1": 1052, "optical_frequencies_at_gamma_cm-1": [69, 96, 108, 120, 122, 129, 154, 164, 166, 177, 178, 209, 214, 219, 227, 240, 242, 250, 263, 266, 282, 284, 294, 295, 318, 322, 331, 338, 340, 344, 347, 349, 360, 365, 373, 378, 382, 385, 398, 402, 410, 422, 432, 443, 475, 476, 481, 535, 538, 680, 749, 788, 799, 811, 821, 857, 875, 879, 888, 901, 922, 998, 1040], "highest_longitudinal_frequency_at_gamma_cm-1": 1051, "frequencies_at_zone_boundary_cm-1": {"q = (0, 0, 1/2)": [47, 50, 61, 63, 95, 106, 117, 119, 137, 154, 156, 174, 185, 188, 198, 205, 219, 222, 232, 248, 250, 256, 283, 286, 298, 301, 310, 316, 319, 330, 335, 336, 345, 347, 357, 357, 368, 371, 379, 388, 400, 404, 406, 412, 420, 424, 468, 470, 484, 484, 542, 548, 744, 750, 788, 804, 817, 858, 873, 879, 886, 888, 903, 922, 1039, 1040], "q = (1/2, 1/2, 0)": [55, 81, 120, 121, 122, 127, 135, 137, 146, 149, 177, 178, 189, 198, 205, 212, 213, 221, 224, 234, 246, 246, 261, 270, 279, 283, 302, 307, 310, 318, 329, 334, 337, 341, 350, 356, 364, 367, 382, 392, 402, 406, 414, 417, 418, 443, 446, 464, 471, 478, 530, 549, 712, 729, 780, 825, 830, 839, 847, 867, 892, 910, 911, 934, 1003, 1015], "q = (1/2, 1/2, 1/2)": [73, 74, 102, 109, 124, 133, 145, 151, 159, 164, 167, 173, 191, 196, 203, 210, 211, 218, 219, 234, 234, 254, 255, 272, 274, 291, 295, 315, 317, 324, 330, 332, 339, 344, 346, 353, 361, 371, 371, 394, 398, 405, 410, 420, 432, 440, 452, 457, 473, 480, 528, 540, 720, 720, 784, 824, 829, 842, 852, 863, 893, 905, 914, 934, 999, 1018], "q = (1/2, 0, 0)": [84, 102, 109, 111, 119, 126, 134, 140, 143, 149, 163, 178, 178, 201, 216, 221, 225, 229, 235, 239, 247, 261, 267, 272, 278, 280, 290, 295, 302, 312, 320, 331, 335, 339, 357, 364, 374, 379, 383, 383, 389, 405, 422, 429, 445, 449, 455, 462, 476, 488, 518, 547, 709, 720, 779, 806, 824, 832, 864, 867, 889, 897, 934, 947, 1012, 1015], "q = (1/2, 0, 1/2)": [87, 99, 102, 105, 120, 124, 129, 135, 153, 154, 159, 182, 197, 204, 215, 215, 220, 229, 234, 239, 246, 260, 261, 271, 280, 281, 290, 292, 301, 308, 324, 338, 339, 347, 350, 356, 369, 377, 390, 391, 394, 406, 415, 421, 430, 442, 462, 463, 480, 484, 530, 548, 709, 733, 769, 799, 828, 830, 842, 888, 891, 903, 941, 945, 1001, 1020], "q = (0, 1/2, 0)": [88, 92, 106, 109, 115, 120, 141, 148, 148, 159, 162, 180, 191, 191, 197, 208, 222, 223, 247, 250, 250, 254, 266, 272, 278, 294, 296, 306, 308, 317, 325, 326, 350, 350, 353, 360, 364, 364, 380, 384, 386, 406, 408, 427, 437, 440, 453, 455, 475, 486, 536, 551, 708, 735, 790, 791, 827, 849, 855, 857, 875, 901, 937, 940, 1012, 1035], "q = (0, 1/2, 1/2)": [95, 98, 114, 115, 122, 124, 135, 143, 145, 148, 155, 172, 181, 181, 212, 223, 225, 228, 233, 240, 249, 255, 264, 275, 278, 284, 292, 305, 310, 325, 326, 333, 337, 350, 356, 362, 367, 381, 384, 386, 393, 394, 401, 422, 432, 445, 453, 461, 465, 491, 534, 541, 707, 749, 778, 790, 831, 852, 853, 856, 874, 904, 931, 938, 1018, 1035]}, "dispersion_cm-1": {"(ζ, 0, 0)": {"ζ = 0": [0, 0, 0, 69, 96, 108, 120, 122, 129, 154, 164, 168, 177, 179, 209, 214, 221, 227, 242, 243, 250, 263, 266, 284, 284, 295, 298, 322, 331, 335, 338, 344, 345, 349, 351, 360, 372, 378, 381, 385, 398, 402, 410, 423, 432, 432, 448, 475, 477, 481, 535, 538, 680, 749, 788, 807, 819, 857, 875, 879, 885, 901, 922, 930, 1015, 1040], "ζ = 1/4*": [66, 67, 79, 110, 114, 123, 129, 130, 136, 144, 153, 165, 186, 192, 205, 216, 219, 226, 231, 251, 254, 255, 263, 277, 285, 290, 303, 310, 311, 320, 324, 330, 343, 358, 359, 363, 366, 370, 384, 393, 395, 400, 415, 425, 435, 444, 449, 475, 477, 484, 527, 543, 691, 749, 769, 813, 825, 828, 866, 880, 891, 902, 928, 935, 1015, 1027], "ζ = 1/2": [84, 102, 109, 111, 119, 126, 134, 140, 143, 149, 163, 178, 178, 201, 216, 221, 225, 229, 235, 239, 247, 261, 267, 272, 278, 280, 290, 295, 302, 312, 320, 331, 335, 339, 357, 364, 374, 379, 383, 383, 389, 405, 422, 429, 445, 449, 455, 462, 476, 488, 518, 547, 709, 720, 779, 806, 824, 832, 864, 867, 889, 897, 934, 947, 1012, 1015]}, "(0, ζ, 0)": {"ζ = 0": [0, 0, 0, 69, 97, 111, 121, 122, 129, 154, 164, 169, 177, 185, 209, 216, 221, 227, 240, 242, 250, 263, 269, 282, 284, 295, 297, 319, 322, 332, 338, 344, 345, 349, 351, 360, 368, 377, 378, 385, 398, 402, 406, 410, 423, 432, 453, 475, 476, 488, 538, 545, 735, 749, 788, 799, 819, 849, 857, 875, 884, 901, 922, 952, 1004, 1040], "ζ = 1/4*": [50, 54, 76, 94, 115, 121, 131, 138, 147, 157, 167, 172, 176, 179, 192, 215, 221, 230, 234, 245, 246, 261, 273, 274, 282, 294, 297, 317, 321, 327, 331, 333, 341, 347, 355, 361, 369, 371, 382, 389, 393, 399, 406, 416, 423, 438, 451, 469, 472, 491, 540, 543, 730, 735, 786, 796, 823, 848, 858, 866, 875, 903, 928, 948, 1008, 1038], "ζ = 1/2": [88, 92, 106, 109, 115, 120, 141, 148, 148, 159, 162, 180, 191, 191, 197, 208, 222, 223, 247, 250, 250, 254, 266, 272, 278, 294, 296, 306, 308, 317, 325, 326, 350, 350, 353, 360, 364, 364, 380, 384, 386, 406, 408, 427, 437, 440, 453, 455, 475, 486, 536, 551, 708, 735, 790, 791, 827, 849, 855, 857, 875, 901, 937, 940, 1012, 1035]}, "(0, 0, ζ)": {"ζ = 0": [0, 0, 0, 69, 97, 120, 122, 124, 129, 154, 164, 173, 177, 182, 209, 216, 222, 227, 240, 242, 250, 263, 279, 284, 293, 295, 296, 318, 322, 331, 338, 344, 345, 349, 351, 360, 369, 375, 378, 385, 395, 398, 402, 410, 423, 432, 469, 475, 478, 486, 538, 552, 745, 749, 788, 803, 818, 857, 875, 877, 886, 888, 901, 922, 1040, 1040], "ζ = 1/4*": [26, 31, 50, 71, 87, 110, 120, 125, 134, 155, 162, 172, 180, 187, 204, 211, 218, 228, 234, 245, 251, 259, 280, 286, 295, 298, 303, 316, 321, 331, 336, 341, 344, 348, 353, 361, 367, 372, 381, 385, 396, 401, 406, 409, 421, 428, 469, 472, 481, 486, 540, 550, 744, 750, 788, 803, 818, 857, 874, 878, 886, 888, 902, 922, 1040, 1040], "ζ = 1/2": [47, 50, 61, 63, 95, 106, 117, 119, 137, 154, 156, 174, 185, 188, 198, 205, 219, 222, 232, 248, 250, 256, 283, 286, 298, 301, 310, 316, 319, 330, 335, 336, 345, 347, 357, 357, 368, 371, 379, 388, 400, 404, 406, 412, 420, 424, 468, 470, 484, 484, 542, 548, 744, 750, 788, 804, 817, 858, 873, 879, 886, 888, 903, 922, 1039, 1040]}}, "density_of_states": {"bin_width_cm-1": 100, "percent_of_modes": [4, 17, 19, 22, 13, 3, 0, 4, 9, 4, 3]}, "mean_frequency_cm-1": 412, "mean_frequency_by_element_cm-1": {"Mg": 299, "V": 405, "O": 446}, "debye_temperature_of_the_mean_frequency_K": 790, "widest_gap_cm-1": 126, "branch_groups": [{"branches": 50, "range_cm-1": [0, 497], "kinetic_energy_percent": {"O": 60, "Mg": 24, "V": 17}}, {"branches": 2, "range_cm-1": [518, 554], "kinetic_energy_percent": {"O": 66, "V": 30}}, {"branches": 12, "range_cm-1": [680, 968], "kinetic_energy_percent": {"O": 77, "V": 22}}, {"branches": 2, "range_cm-1": [997, 1052], "kinetic_energy_percent": {"O": 79, "V": 21}}], "zero_point_energy_meV_per_atom": 76.6, "vibrational_free_energy_meV_per_atom": {"50 K": 76, "100 K": 75, "200 K": 68, "298 K": 53, "600 K": -26, "1000 K": -185}, "vibrational_entropy_J_per_K_mol_atoms": {"50 K": 0.9, "100 K": 3.8, "200 K": 11.1, "298 K": 17.5, "600 K": 31.8, "1000 K": 43.8}, "isochoric_heat_capacity_J_per_K_mol_atoms": {"50 K": 2.2, "100 K": 6.9, "200 K": 14.1, "298 K": 17.9, "600 K": 22.5, "1000 K": 24.0}, "isochoric_specific_heat_at_298_K_J_per_g_K": 0.752, "mean_on_site_force_constant_N_per_m": {"Mg": 144, "V": 754, "O": 259}, "rms_displacement_along_one_axis_at_298_K_Å": {"Mg": 0.084, "V": 0.076, "O": 0.101}, "rms_displacement_along_one_axis_at_0_K_Å": {"Mg": 0.053, "V": 0.039, "O": 0.061}, "rms_displacement_by_axis_at_298_K_Å": {"Mg": {"a": 0.088, "b": 0.082, "c": 0.084}, "V": {"a": 0.072, "b": 0.083, "c": 0.076}, "O": {"a": 0.1, "b": 0.103, "c": 0.1}}}, "measured": ["Measured: heat capacity 203.47 J/(mol K) (triclinic, 298 K).", "Measured: heat capacity 203.47 J/(mol K), or 18.497 J/(K·mol of atoms) (triclinic, 298 K).", "Measured: standard entropy 200.4 J/(mol K) (triclinic, 298 K)."], "structure": {"cell": {"a": 4.93, "b": 5.407, "c": 10.593, "alpha": 101.01, "beta": 102.38, "gamma": 98.56}, "sites": [["Mg", "2i", 0.012, 0.2896, 0.084], ["Mg", "2i", 0.0738, 0.2869, 0.5832], ["V", "2i", 0.3575, 0.2905, 0.8634], ["V", "2i", 0.4621, 0.1524, 0.3598], ["O", "2i", 0.1325, 0.4599, 0.7863], ["O", "2i", 0.1925, 0.0784, 0.933], ["O", "2i", 0.2095, 0.0543, 0.4379], ["O", "2i", 0.2642, 0.6147, 0.5402], ["O", "2i", 0.2929, 0.5813, 0.0449], ["O", "2i", 0.317, 0.2636, 0.2345], ["O", "2i", 0.3981, 0.1193, 0.7096]], "relaxed_in": "r²SCAN", "starting_structure": "a measured one from the Crystallography Open Database"}, "ground_state": {"method": "r²SCAN", "program": "dft", "energy_above_hull_meV_per_atom": 9, "magnetic_order": "none"}, "notes_on_the_results": {"notes": ["The zone's boundary is listed only where a wave doubles the cell. The softest mode there has 45% of its kinetic energy on O, 42% on V and 13% on Mg, and moves the atoms mostly along b. O moves furthest.", "The remaining notes are on the crystal's structure and ground state.", "The crystal lies 9 meV per atom above another structure of this formula, a measured one (COD 9009746) in space group P2_1/c."]}, "run_times": {"this_property": ["r²SCAN single point, 430 runs: from 7 s (22 atoms, 64 k-points) to 1.9 min (88 atoms, 16 k-points) on 16 vCPUs, summing to 3.8 h.", "r²SCAN DFPT permittivity and Born charges with their ground state (22 atoms, 40 k-points, further k-points of its own for the field's response): 9 s on 16 vCPUs (AMD EPYC).", "phonopy, phonon spectrum and thermal properties from given force constants (22 atoms): 12 s on 4 vCPUs (AMD EPYC).", "phonopy, phonon density of states from given force constants (22 atoms): 6 s on 4 vCPUs (AMD EPYC).", "phonopy, phonon dispersion from given force constants (22 atoms): 3 s on 4 vCPUs (AMD EPYC).", "Together these used 60 vCPU-hours."]}}